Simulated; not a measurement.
{"material": "amorphous Be₀.₈Ta₀.₂O₁.₁₁N₀.₁₂ on Ge", "family": "amorphous insulators on silicon, germanium and other cubic channels", "design": {"channel": "Ge", "host": "Be", "guest": "Ta", "share": 0.2, "nitrogen": 0.1}, "what": "one cell of amorphous Be₀.₈Ta₀.₂O₁.₁₁N₀.₁₂", "formula": "Be48Ta12N8O66", "method": "Quenched from the melt with the learned potential PET-MAD, which also gave the vibrations, and relaxed with its cell in r²SCAN (our DFT code). The gap with vibrations is from one snapshot, so its difference from the gap at rest is noisy. A gap is at Γ. It passes over one filled level for every 20 anions, and up to as many empty ones that are spread over fewer than ten atoms. The optical permittivity is from r²SCAN in VASP.", "check_against_measurements": {"summary": "This method failed its check, against internal photoemission from one group on 12 channels and photoemission from seven groups on silicon. Between channels, a change in the insulator's conduction edge over the channel's valence edge was 0.68 eV off (root mean square), where 0.5 was allowed and predicting no change gives 0.70. A change of insulator was 0.69 eV off for electrons, against 0.64, and 0.87 for holes, against 0.92. Without silica, both were about twice as far off as predicting no change. Against internal photoemission, the conduction edges of insulators other than silica lay 0.5 eV too low on silicon, on average, and 0.5 eV too high on germanium. Barriers for holes were 0.7 eV too high on average, and Al₂O₃'s and HfO₂'s on silicon 0.9 to 2.3 eV too high. Nine of the alloy channels weren't compared, SiGe among them. The channel's gap, which the barrier for electrons subtracts, is unchecked, as are the density, the permittivity and the bonds.", "properties": {}}, "caveats": ["By our own rule, a cell is partly crystallised if its cations' strongest Bragg peak is over half a perfect crystal's. Glassy ones have 0.15 to 0.4 of it, and some lie between.", "The hybrid's gaps of these glasses can miss those of real films by about 2 eV either way. Silica's is 9.9 eV against a measured 8.9 (Afanas'ev and Stesmans, 2000)."], "quench_ps": 15.0, "partly_crystallised": false, "density_g_cm3": 4.755, "optical_permittivity_zz": 3.486, "gap_ev": {"r2scan": 3.862, "hse06": 4.911, "dielectric_dependent_pbe0": 6.011, "dielectric_dependent_pbe0_with_vibrations": 5.845}, "cations": {"Be": {"anions_around": 3.5, "median_bond_angstrom": 1.607}, "Ta": {"anions_around": 6.0, "median_bond_angstrom": 2.001}}, "largest_force_left_ev_angstrom": 0.038, "structure_from_learned_potential": {"lattice_angstrom": [[10.926, 0.0, 0.0], [0.0, 10.926, 0.0], [0.0, 0.0, 10.926]], "sites_fractional": [["Be", 0.329, 0.3342, 0.1538], ["Be", 0.7357, 0.4832, 0.5656], ["N", 0.0796, 0.4414, 0.3578], ["O", 0.3565, 0.7615, 0.3891], ["O", 0.2417, 0.994, 0.0099], ["O", 0.3767, 0.7899, 0.1697], ["Ta", 0.2779, 0.3172, 0.6214], ["Be", 0.5025, 0.4938, 0.2027], ["Be", 0.8506, 0.7668, 0.3941], ["O", 0.2121, 0.4188, 0.1166], ["O", 0.1831, 0.3155, 0.7872], ["Be", 0.1726, 0.1344, 0.2274], ["O", 0.2677, 0.3164, 0.4443], ["Be", 0.4922, 0.7904, 0.677], ["O", 0.0492, 0.1088, 0.1414], ["O", 0.888, 0.0831, 0.3448], ["Be", 0.1133, 0.6876, 0.6532], ["O", 0.0313, 0.8236, 0.6738], ["Be", 0.6316, 0.5876, 0.3784], ["N", 0.0598, 0.5353, 0.9053], ["O", 0.359, 0.5367, 0.4331], ["O", 0.7888, 0.6101, 0.0914], ["O", 0.9317, 0.6557, 0.3775], ["Be", 0.8485, 0.8693, 0.1549], ["O", 0.4139, 0.0174, 0.2039], ["O", 0.7142, 0.0379, 0.4847], ["N", 0.9215, 0.3619, 0.7586], ["Be", 0.4497, 0.151, 0.5471], ["Be", 0.115, 0.0652, 0.4073], ["O", 0.6206, 0.7279, 0.9465], ["O", 0.3328, 0.4786, 0.8934], ["Ta", 0.6893, 0.06, 0.9914], ["Be", 0.0183, 0.1592, 0.5982], ["O", 0.3027, 0.4794, 0.6521], ["O", 0.0933, 0.2934, 0.5694], ["Be", 0.2703, 0.7033, 0.1429], ["Ta", 0.0707, 0.9503, 0.0334], ["Be", 0.4599, 0.7301, 0.2773], ["Be", 0.1403, 0.5066, 0.2194], ["O", 0.3242, 0.134, 0.6338], ["O", 0.3875, 0.2933, 0.0071], ["O", 0.0271, 0.5751, 0.6598], ["Be", 0.9038, 0.841, 0.7382], ["Be", 0.9707, 0.4106, 0.2603], ["O", 0.2161, 0.9571, 0.7593], ["Be", 0.1336, 0.8449, 0.781], ["Be", 0.6096, 0.1049, 0.4073], ["Be", 0.7778, 0.6388, 0.766], ["O", 0.213, 0.6269, 0.2457], ["Be", 0.1278, 0.3107, 0.421], ["O", 0.884, 0.2048, 0.5534], ["Be", 0.3538, 0.5721, 0.5656], ["Ta", 0.6782, 0.9874, 0.6632], ["Be", 0.431, 0.1513, 0.7526], ["O", 0.5453, 0.0981, 0.6692], ["Be", 0.3359, 0.7278, 0.7565], ["O", 0.4744, 0.0608, 0.4339], ["O", 0.2003, 0.7087, 0.7715], ["O", 0.2961, 0.9192, 0.5279], ["Ta", 0.3675, 0.941, 0.3577], ["O", 0.2846, 0.1945, 0.1674], ["O", 0.6999, 0.7127, 0.4212], ["O", 0.4716, 0.5629, 0.0652], ["Be", 0.5361, 0.8505, 0.9075], ["N", 0.4775, 0.3013, 0.5232], ["Be", 0.9674, 0.1698, 0.033], ["Be", 0.8103, 0.1591, 0.4424], ["Be", 0.2842, 0.0025, 0.8705], ["Be", 0.8352, 0.9646, 0.3908], ["O", 0.8542, 0.975, 0.7153], ["O", 0.4401, 0.8054, 0.809], ["Ta", 0.178, 0.4038, 0.9447], ["Be", 0.2753, 0.6328, 0.3719], ["O", 0.5226, 0.9451, 0.0227], ["O", 0.3867, 0.7052, 0.6208], ["O", 0.9997, 0.5038, 0.1559], ["O", 0.0874, 0.0324, 0.5417], ["O", 0.5406, 0.6136, 0.2774], ["Ta", 0.7139, 0.2718, 0.1835], ["Be", 0.4431, 0.3702, 0.8905], ["O", 0.5851, 0.4177, 0.9061], ["O", 0.6537, 0.9398, 0.8455], ["O", 0.7358, 0.6153, 0.6346], ["O", 0.0777, 0.8193, 0.917], ["Ta", 0.6388, 0.5607, 0.0031], ["Be", 0.0053, 0.9117, 0.5602], ["Be", 0.9358, 0.0604, 0.7961], ["Ta", 0.7563, 0.3533, 0.8227], ["O", 0.0946, 0.1914, 0.3425], ["O", 0.5419, 0.8578, 0.2877], ["O", 0.8907, 0.2986, 0.2411], ["Ta", 0.0133, 0.5515, 0.4755], ["Be", 0.4754, 0.8939, 0.1498], ["O", 0.8996, 0.8721, 0.4799], ["O", 0.8795, 0.4487, 0.5263], ["Be", 0.2933, 0.7743, 0.5218], ["O", 0.4405, 0.2989, 0.7579], ["Be", 0.3553, 0.5778, 0.99], ["O", 0.7281, 0.1753, 0.8583], ["O", 0.8262, 0.7614, 0.8169], ["Be", 0.665, 0.8122, 0.3246], ["Ta", 0.9043, 0.5073, 0.0106], ["O", 0.6509, 0.4703, 0.4478], ["N", 0.616, 0.8375, 0.6192], ["N", 0.5845, 0.1665, 0.0885], ["O", 0.1699, 0.6795, 0.514], ["Be", 0.7383, 0.8184, 0.9164], ["O", 0.2505, 0.669, 0.0076], ["Be", 0.6876, 0.7223, 0.5625], ["O", 0.2079, 0.0042, 0.3162], ["Be", 0.3765, 0.3975, 0.3928], ["Be", 0.923, 0.3318, 0.6012], ["N", 0.6684, 0.2289, 0.3484], ["O", 0.9618, 0.044, 0.9367], ["Be", 0.0413, 0.2635, 0.8074], ["Ta", 0.4067, 0.1216, 0.0558], ["O", 0.047, 0.2765, 0.9625], ["N", 0.7768, 0.5354, 0.87], ["O", 0.9905, 0.8614, 0.1504], ["O", 0.7907, 0.862, 0.2855], ["O", 0.4156, 0.3919, 0.253], ["O", 0.819, 0.3589, 0.0124], ["O", 0.6395, 0.4277, 0.1566], ["O", 0.8173, 0.142, 0.0859], ["O", 0.3957, 0.0886, 0.8755], ["Be", 0.9665, 0.17, 0.2681], ["Be", 0.9995, 0.4916, 0.7669], ["O", 0.7727, 0.9004, 0.0376], ["Be", 0.1458, 0.6793, 0.9108], ["Be", 0.2357, 0.0111, 0.6249], ["Be", 0.5943, 0.3387, 0.4345], ["O", 0.0248, 0.1424, 0.74], ["Be", 0.5359, 0.3339, 0.6528], ["O", 0.6732, 0.3776, 0.6705]]}, "structure_after_r2scan": {"lattice_angstrom": [[10.858, -0.184, 0.035], [-0.184, 10.993, -0.067], [0.035, -0.067, 11.039]], "sites_fractional": [["Be", 0.3278, 0.3354, 0.1463], ["Be", 0.7283, 0.4837, 0.57], ["N", 0.0807, 0.4382, 0.3614], ["O", 0.3498, 0.7681, 0.3851], ["O", 0.2355, 0.9884, 0.0135], ["O", 0.3843, 0.7831, 0.1643], ["Ta", 0.2971, 0.3158, 0.6141], ["Be", 0.5068, 0.5022, 0.1989], ["Be", 0.8465, 0.7531, 0.3937], ["O", 0.2103, 0.4169, 0.1144], ["O", 0.1874, 0.3239, 0.787], ["Be", 0.1704, 0.1324, 0.2283], ["O", 0.2824, 0.3218, 0.4357], ["Be", 0.4898, 0.7957, 0.6745], ["O", 0.046, 0.1048, 0.1415], ["O", 0.8831, 0.075, 0.3422], ["Be", 0.1077, 0.6883, 0.6492], ["O", 0.0276, 0.8229, 0.6692], ["Be", 0.6261, 0.589, 0.384], ["N", 0.0593, 0.5359, 0.9048], ["O", 0.3465, 0.549, 0.426], ["O", 0.7951, 0.6297, 0.0867], ["O", 0.9222, 0.64, 0.3794], ["Be", 0.8419, 0.8411, 0.1418], ["O", 0.4131, 0.016, 0.2043], ["O", 0.7044, 0.0661, 0.5036], ["N", 0.9227, 0.3576, 0.7577], ["Be", 0.452, 0.1396, 0.5639], ["Be", 0.1235, 0.0714, 0.4127], ["O", 0.6187, 0.7258, 0.9383], ["O", 0.3396, 0.4768, 0.8967], ["Ta", 0.692, 0.0584, 0.9927], ["Be", 0.0334, 0.1651, 0.6021], ["O", 0.3244, 0.4788, 0.6483], ["O", 0.1192, 0.2839, 0.5678], ["Be", 0.2715, 0.7025, 0.1375], ["Ta", 0.0629, 0.947, 0.0307], ["Be", 0.459, 0.734, 0.2766], ["Be", 0.1397, 0.5062, 0.2137], ["O", 0.3215, 0.1322, 0.6428], ["O", 0.392, 0.2937, 0.0125], ["O", 0.0249, 0.5713, 0.6587], ["Be", 0.9006, 0.8452, 0.7328], ["Be", 0.9712, 0.4062, 0.2627], ["O", 0.2131, 0.955, 0.763], ["Be", 0.1289, 0.842, 0.781], ["Be", 0.6062, 0.1226, 0.4168], ["Be", 0.7796, 0.6401, 0.767], ["O", 0.208, 0.6302, 0.2404], ["Be", 0.1377, 0.3102, 0.4227], ["O", 0.9002, 0.2019, 0.5536], ["Be", 0.3568, 0.5757, 0.5597], ["Ta", 0.6757, 0.9923, 0.6675], ["Be", 0.4254, 0.1501, 0.7623], ["O", 0.5351, 0.0872, 0.6846], ["Be", 0.3329, 0.7281, 0.7512], ["O", 0.4736, 0.062, 0.4423], ["O", 0.1957, 0.7091, 0.7668], ["O", 0.2945, 0.9201, 0.5313], ["Ta", 0.3687, 0.9462, 0.3611], ["O", 0.2843, 0.1944, 0.1695], ["O", 0.6979, 0.7142, 0.4275], ["O", 0.4762, 0.5679, 0.0655], ["Be", 0.5341, 0.8498, 0.9064], ["N", 0.4839, 0.2863, 0.5411], ["Be", 0.9687, 0.1676, 0.0328], ["Be", 0.8287, 0.1294, 0.4611], ["Be", 0.2787, 0.9997, 0.8759], ["Be", 0.8722, 0.9407, 0.3527], ["O", 0.8556, 0.9773, 0.7091], ["O", 0.4384, 0.8057, 0.8062], ["Ta", 0.1778, 0.4065, 0.9419], ["Be", 0.2616, 0.6434, 0.3692], ["O", 0.5231, 0.9431, 0.0228], ["O", 0.3835, 0.7104, 0.615], ["O", 0.9982, 0.4996, 0.159], ["O", 0.0907, 0.0333, 0.5431], ["O", 0.5427, 0.6206, 0.2798], ["Ta", 0.7088, 0.2779, 0.1842], ["Be", 0.4456, 0.3702, 0.8959], ["O", 0.5886, 0.4223, 0.9088], ["O", 0.6563, 0.9387, 0.8477], ["O", 0.7326, 0.6164, 0.6377], ["O", 0.0742, 0.8141, 0.9156], ["Ta", 0.6424, 0.5665, 0.002], ["Be", 0.0104, 0.9099, 0.5547], ["Be", 0.9387, 0.0609, 0.794], ["Ta", 0.7605, 0.3535, 0.8291], ["O", 0.0941, 0.1904, 0.3432], ["O", 0.5423, 0.8636, 0.2935], ["O", 0.8893, 0.2939, 0.2449], ["Ta", 0.0084, 0.5448, 0.4769], ["Be", 0.4742, 0.8954, 0.1491], ["O", 0.913, 0.867, 0.462], ["O", 0.8697, 0.4418, 0.5293], ["Be", 0.2909, 0.7781, 0.5199], ["O", 0.4447, 0.2953, 0.7682], ["Be", 0.3608, 0.5805, 0.9879], ["O", 0.7285, 0.1747, 0.8586], ["O", 0.8246, 0.7664, 0.8134], ["Be", 0.6622, 0.809, 0.327], ["Ta", 0.9073, 0.5184, 0.0133], ["O", 0.637, 0.4738, 0.4559], ["N", 0.6178, 0.8407, 0.6189], ["N", 0.5858, 0.1667, 0.0841], ["O", 0.1622, 0.682, 0.5094], ["Be", 0.7365, 0.8224, 0.911], ["O", 0.2527, 0.6663, 0.0026], ["Be", 0.6857, 0.7227, 0.5678], ["O", 0.2097, 0.0081, 0.3207], ["Be", 0.3541, 0.4222, 0.3679], ["Be", 0.8983, 0.3286, 0.6083], ["N", 0.6441, 0.2404, 0.3362], ["O", 0.9588, 0.0407, 0.9332], ["Be", 0.0471, 0.2646, 0.8069], ["Ta", 0.4066, 0.1231, 0.0596], ["O", 0.0487, 0.2734, 0.9604], ["N", 0.7867, 0.5377, 0.8698], ["O", 0.9866, 0.8515, 0.1458], ["O", 0.7931, 0.8427, 0.2762], ["O", 0.411, 0.4048, 0.2434], ["O", 0.8229, 0.367, 0.0127], ["O", 0.6434, 0.4368, 0.1564], ["O", 0.8176, 0.1456, 0.0841], ["O", 0.3897, 0.0884, 0.8835], ["Be", 0.9632, 0.1698, 0.2697], ["Be", 0.9974, 0.4908, 0.7673], ["O", 0.7719, 0.8968, 0.0353], ["Be", 0.146, 0.6783, 0.9075], ["Be", 0.2343, 0.01, 0.6302], ["Be", 0.5804, 0.3398, 0.4378], ["O", 0.0315, 0.1436, 0.7411], ["Be", 0.5425, 0.3261, 0.6661], ["O", 0.6789, 0.3767, 0.6769]]}, "run_times": ["r²SCAN and HSE06 on the channel's crystal in our DFT code (8 atoms): 44 s on 16 vCPUs (Intel Xeon).", "melt, quench and vibrations of the glass with PET-MAD, 6 runs (134 atoms): 3,016 to 3,770 s each on 4 vCPUs (AMD EPYC).", "r²SCAN relaxation of the glass in our DFT code, 6 runs (134 atoms): 160 to 392 s each on 16 vCPUs (AMD EPYC, Intel Xeon).", "levels of the glass in our DFT code, once with HSE06 and twice with dielectric-dependent PBE0, 6 runs (134 atoms): 211 to 524 s each on 16 vCPUs (AMD EPYC, Intel Xeon).", "melt and quench of the insulator on the channel with PET-MAD, 10 runs (271 atoms): 754 to 2,541 s each on 16 vCPUs (AMD EPYC, Intel Xeon).", "r²SCAN relaxation of the stack in our DFT code, 10 runs (271 atoms): 244 to 403 s each on 16 vCPUs (AMD EPYC, Intel Xeon)."]}